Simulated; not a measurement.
{"formula": "Ba3Ga4Si2", "space_group": "C2/m", "property": "surface energy and work function", "of": {"face": "(1 0 0)", "termination": "half a plane of Ba, with Ga at 0.68 Å and Si at 1.42 Å beneath it as cut"}, "method": {"name": "r²SCAN on a slab", "program": "dft", "known_error": "In our r²SCAN tests, work functions were 0.2 eV too low on average and up to 0.7 (37 faces of 16 crystals), and five elements' mean surface energies within 21% of measurement; compounds' are untested."}, "notes": ["The surface stress is rough: in our test on one face of a metal, it went from 0.8 to 1.9 N/m with the mesh and the thickness.", "The cut leaves half of one plane on each side, and a face that ends in a whole plane can have very different values.", "The cut breaks 20.5 Ba–Ga (3.54 to 3.61 Å), 10.3 Ba–Si (3.57 to 3.62 Å), 7.7 Ba–Ba (4.31 to 4.33 Å) and 2.6 Ga–Ga (2.48 Å) bonds per nm², for the two new faces together.", "The slab is bare and stoichiometric. A learned potential (PET-OMat) chose its cut and starting positions, from which r²SCAN relaxed it. A reconstruction may have been missed, and no other thickness was tried."], "values": {"surface_energy_J_per_m2": 0.81, "work_function_eV": 2.46, "tensile_surface_stress_averaged_over_directions_N_per_m": 0.1, "outer_atoms_move_out_from_slab_middle_A": {"Ba": -0.19}}, "structure": {"cell": {"a": 12.694, "b": 4.308, "c": 9.047, "beta": 91.33}, "sites": [["Ba", "2a", 0, 0, 0], ["Ba", "4i", 0.3305, 0, 0.3343], ["Ga", "4i", 0.0534, 0, 0.3869], ["Ga", "4i", 0.2748, 0, 0.9434], ["Si", "4i", 0.388, 0, 0.7232]], "relaxed_in": "r²SCAN", "starting_structure": "a calculated one from the Alexandria database", "slab": {"atoms": 36, "thickness_A": 12.7, "surface_cell": {"a": 8.62, "b": 9.05, "gamma": 90.0}}}, "ground_state": {"method": "r²SCAN", "program": "dft", "energy_above_hull_meV_per_atom": 1, "magnetic_order": "none"}, "notes_on_the_results": {"notes": ["Another cut of this face gives 0.89 J/m², as the mean of its two sides."]}, "run_times": {"this_property": ["The learned potential PET-OMat, first guess at the structure, which DFT may not use (9 atoms): 7 s on 4 vCPUs (AMD EPYC).", "The learned potential PET-OMat, screening and relaxations of candidate slabs, 3 runs (at most 112 atoms): from 44 s (1 face) to 2.8 min (15 faces) on 16 vCPUs, summing to 4.7 min.", "r²SCAN relaxation in a fixed cell, 6 runs (cell with vacuum): from 21 s (18 atoms, 81 k-points, 5 steps) to 2.0 min (27 atoms, 36 k-points, 8 steps) on 16 vCPUs, summing to 7.0 min.", "r²SCAN single point, 10 runs: from 18 s (18 atoms, 169 k-points, cell with vacuum) to 2.0 min (27 atoms, 65 k-points, cell with vacuum) on 16 vCPUs, summing to 6.7 min.", "Together these used 4.9 vCPU-hours.", "These runs were for 6 cuts of its faces together."]}}